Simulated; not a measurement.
{"material": "amorphous Sn₅₀Ga₂₉In₂₁ oxide", "family": "amorphous oxide semiconductors", "design": {"base": "Sn", "second": "In", "second_percent": 21, "third": "Ga", "third_percent": 29, "fourth": null, "fourth_percent": 0}, "nominal_atomic_percent": {"Ga": 10.55, "In": 7.64, "O": 63.64, "Sn": 18.18}, "method": "One cell of this glass, which learned potentials quenched from the melt and DFT then relaxed. One cell's values scatter about the glass's. Springs kept the hot anions from pairing. So fast a quench leaves more disorder than a real glass has, and the composition may really crystallise or unmix. VASP then calculated the cells in r²SCAN+rVV10 at one k-point, without spin. A cell counts as relaxed if no force is over 0.15 eV/Å. A learned potential proposes how the ions follow a strain or a field, and directions in which it slides are pinned. That can leave one cell's modulus a fifth too high. The moduli are Voigt's averages, an upper bound. Neighbours are counted within 1.32 times the cation's usual distance to its three nearest anions, and their means are over the cations. The mean bond length averages each kind of bond's median. The formation energy is from the elements' crystals and molecules, whose runs had their own cutoff and k-meshes, with no correction. The electrons' responses are plain r²SCAN's. ε∞ is from our DFT code, by perturbation theory on a 3×3×3 mesh, with the cells as VASP had relaxed them. The ions' part of κ is VASP's, with Born charges from a finite field at one k-point. The spectrum is VASP's, of independent electrons on a 3×3×3 mesh, with the empty bands raised by HSE06's shift. Tauc's line is fitted where α is 30,000 to 200,000 per cm, and no gap is given where it ends well below the cells' lowest transitions. The index is at 633 nm, from our DFT code's ε∞, with that spectrum's dispersion.", "check_against_measurements": {"summary": "Against measurements on dense films and bulk glasses of oxides and oxynitrides, this method's mean error, and its root-mean-square error in a change, were: density 1% low and 5% (45 cases); Young's modulus 18% low and 21% (29 cases); index 1% high and 3% (34 cases); dielectric constant κ 3% low and 37% (76 cases); Tauc gap 13% low and 23% (31 cases, and 1 with no value). Over amorphous materials of all sorts, they were 1% high and 2% for 50 bond lengths, and 1% high and 13% for 53 coordination numbers. No formation energy or thermal conductivity was compared. Those cases had ε∞ from VASP's finite field at one k-point, so the index and κ with our DFT code's ε∞ haven't been compared with measurements.", "properties": {"density": {"bar": "met", "least_change_taken_as_resolved": "12%"}, "Young's modulus": {"bar": "missed, with an error in a change of 21% (23% among films), against a bar of 11% and 64% for predicting no change", "least_change_taken_as_resolved": "26%"}, "refractive index": {"bar": "missed, with an error in a change of 4.1% among films, against a bar of 3.5% and 19% for predicting no change", "least_change_taken_as_resolved": "7%"}, "dielectric constant κ": {"bar": "missed, with an error in a change of 37% (45% among films), against a bar of 15% and 90% for predicting no change", "least_change_taken_as_resolved": "57%"}, "mean bond length": {"bar": "missed, with an error in a change of 2.7% among films, against a bar of 2% and 22% for predicting no change", "least_change_taken_as_resolved": "4%"}, "mean coordination number": {"bar": "missed, with an error in a change of 13% (15% among films), against a bar of 10% and 69% for predicting no change", "least_change_taken_as_resolved": "17%"}}}, "atoms_in_the_cell": {"Ga": 11, "In": 7, "O": 63, "Sn": 18}, "density_g_per_cm3": 6.355, "youngs_modulus_gpa": 145.044, "mean_coordination": 5.5, "mean_bond_length_angstrom": 2.044, "formation_energy_ev_per_atom": -1.847, "static_dielectric_constant": 13.896, "refractive_index": 2.089, "bulk_modulus_gpa": 122.066, "shear_modulus_gpa": 55.702, "electronic_dielectric_constant": 4.168, "hse06_gap_between_levels_at_gamma_ev": 2.481, "failures": [], "structure_from_the_learned_potential": {"cubic_cell_side_angstrom": 10.743, "positions_angstrom": {"Ga": [[9.077, 9.814, 3.93], [8.468, 0.205, 8.208], [5.281, 3.88, 0.706], [2.877, 8.53, 0.709], [6.689, 10.295, 6.044], [1.55, 2.415, 6.462], [9.144, 7.165, 5.933], [0.013, 5.084, 4.096], [10.615, 3.927, 1.157], [5.616, 5.333, 8.817], [5.622, 9.197, 3.683]], "In": [[8.341, 7.393, 8.793], [10.712, 9.345, 10.033], [8.766, 2.47, 6.027], [6.405, 1.605, 3.54], [2.812, 1.63, 0.798], [0.209, 9.918, 6.758], [2.47, 5.347, 0.066]], "O": [[4.446, 1.851, 8.006], [9.321, 7.828, 10.703], [2.825, 10.25, 1.364], [1.528, 3.302, 0.137], [2.546, 1.722, 2.914], [7.484, 5.512, 9.095], [1.268, 3.347, 8.04], [1.198, 3.782, 3.379], [8.398, 6.655, 2.148], [9.697, 8.838, 5.349], [4.778, 2.093, 0.516], [8.428, 0.366, 6.293], [2.017, 1.021, 9.716], [1.05, 8.327, 0.723], [9.32, 0.819, 3.383], [3.33, 6.885, 1.39], [10.125, 0.496, 10.588], [9.461, 4.016, 7.43], [6.767, 8.062, 10.155], [10.022, 6.794, 7.567], [3.307, 8.487, 3.782], [1.441, 8.233, 6.27], [5.826, 8.041, 2.254], [6.15, 6.109, 4.249], [1.88, 0.63, 6.731], [1.474, 9.412, 8.559], [3.562, 8.155, 9.781], [7.788, 1.372, 9.54], [1.066, 5.4, 5.681], [10.547, 2.12, 1.644], [0.482, 5.629, 0.781], [9.6, 4.418, 2.681], [0.044, 2.45, 5.361], [9.11, 5.715, 4.825], [6.266, 5.001, 1.854], [0.66, 6.776, 3.462], [3.422, 5.677, 3.975], [5.384, 4.793, 6.989], [9.664, 3.43, 10.217], [7.091, 2.722, 7.351], [3.983, 9.368, 7.49], [1.809, 6.112, 8.744], [9.452, 8.973, 2.326], [4.795, 0.049, 3.282], [4.625, 10.635, 9.788], [5.1, 3.237, 4.174], [7.426, 10.304, 1.032], [10.154, 1.185, 7.957], [9.39, 9.323, 8.346], [7.319, 2.263, 1.786], [5.682, 8.739, 5.467], [3.088, 3.043, 5.698], [3.722, 4.267, 1.813], [3.571, 6.826, 6.308], [5.294, 7.075, 8.148], [4.414, 5.03, 10.157], [6.307, 3.477, 9.826], [1.041, 10.657, 4.125], [7.237, 10.144, 4.037], [7.519, 7.274, 6.759], [7.67, 3.262, 4.448], [6.676, 10.097, 7.958], [5.782, 1.102, 5.559]], "Sn": [[2.21, 7.091, 4.807], [2.854, 10.392, 3.371], [3.104, 0.225, 8.263], [8.113, 3.616, 8.905], [2.658, 7.791, 7.899], [0.33, 2.107, 9.5], [5.199, 2.881, 6.29], [10.407, 7.222, 1.728], [5.365, 8.899, 9.022], [8.767, 1.012, 1.29], [5.78, 1.521, 9.563], [3.197, 3.644, 3.709], [4.798, 6.229, 2.585], [0.416, 1.761, 3.505], [5.627, 6.772, 6.133], [7.761, 5.006, 3.363], [7.658, 8.353, 1.221], [0.423, 5.164, 7.567]]}}, "structure_relaxed_by_dft": {"cubic_cell_side_angstrom": 10.72, "positions_angstrom": {"Ga": [[9.062, 9.811, 3.913], [8.455, 0.203, 8.191], [5.291, 3.852, 0.711], [2.878, 8.526, 0.725], [6.678, 10.255, 6.023], [1.547, 2.414, 6.452], [9.124, 7.144, 5.912], [0.008, 5.067, 4.086], [10.599, 3.919, 1.146], [5.606, 5.312, 8.809], [5.579, 9.165, 3.671]], "In": [[8.32, 7.387, 8.767], [10.691, 9.321, 10.006], [8.747, 2.462, 6.003], [6.394, 1.597, 3.515], [2.793, 1.643, 0.815], [0.209, 9.904, 6.714], [2.464, 5.35, 0.069]], "O": [[4.444, 1.841, 7.998], [9.298, 7.803, 10.677], [2.797, 10.247, 1.391], [1.535, 3.313, 0.134], [2.526, 1.722, 2.941], [7.482, 5.503, 9.091], [1.28, 3.346, 8.035], [1.197, 3.786, 3.354], [8.388, 6.662, 2.182], [9.683, 8.81, 5.318], [4.768, 2.065, 0.527], [8.428, 0.35, 6.264], [2.017, 1.019, 9.703], [1.049, 8.323, 0.73], [9.269, 0.852, 3.368], [3.315, 6.869, 1.401], [10.094, 0.496, 10.535], [9.454, 4.008, 7.419], [6.75, 8.043, 10.144], [10.009, 6.785, 7.55], [3.3, 8.482, 3.78], [1.441, 8.228, 6.25], [5.804, 8.018, 2.231], [6.143, 6.096, 4.238], [1.892, 0.623, 6.695], [1.477, 9.4, 8.539], [3.555, 8.128, 9.771], [7.781, 1.361, 9.547], [1.072, 5.382, 5.672], [10.555, 2.091, 1.616], [0.482, 5.632, 0.787], [9.569, 4.381, 2.666], [0.045, 2.474, 5.341], [9.079, 5.67, 4.828], [6.272, 5.0, 1.835], [0.648, 6.771, 3.462], [3.42, 5.671, 3.972], [5.394, 4.771, 6.972], [9.638, 3.421, 10.197], [7.091, 2.699, 7.334], [3.982, 9.343, 7.475], [1.799, 6.106, 8.741], [9.448, 8.99, 2.298], [4.773, 0.062, 3.28], [4.61, 10.594, 9.788], [5.099, 3.228, 4.161], [7.392, 10.29, 1.025], [10.142, 1.195, 7.918], [9.379, 9.298, 8.314], [7.288, 2.286, 1.745], [5.648, 8.704, 5.46], [3.094, 3.045, 5.698], [3.723, 4.24, 1.819], [3.555, 6.795, 6.308], [5.292, 7.054, 8.137], [4.406, 5.027, 10.157], [6.283, 3.463, 9.785], [0.999, 10.634, 4.131], [7.211, 10.103, 4.02], [7.498, 7.264, 6.74], [7.65, 3.24, 4.423], [6.659, 10.082, 7.95], [5.771, 1.091, 5.548]], "Sn": [[2.203, 7.075, 4.799], [2.832, 10.391, 3.397], [3.098, 0.221, 8.248], [8.099, 3.613, 8.881], [2.65, 7.777, 7.887], [0.336, 2.104, 9.475], [5.193, 2.865, 6.276], [10.386, 7.224, 1.727], [5.354, 8.872, 9.01], [8.733, 1.029, 1.247], [5.77, 1.495, 9.558], [3.194, 3.641, 3.714], [4.792, 6.206, 2.574], [0.396, 1.769, 3.491], [5.611, 6.741, 6.121], [7.74, 4.986, 3.35], [7.641, 8.34, 1.224], [0.431, 5.157, 7.556]]}}, "run_times": ["r²SCAN response to a field in our DFT code, 4 runs (99 atoms): 26 to 33 s each on one H100."]}